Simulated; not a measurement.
{"formula": "GaAl3As4", "space_group": "P-43m", "property": "surface energy and band edges", "of": {"face": "(1 0 0)", "terminations": ["Ga (out of GaAl), with 2 As at 1.42 Å beneath it as cut", "Al (out of GaAl), with 2 As at 1.42 Å beneath it as cut"]}, "method": {"name": "r²SCAN on a slab, with HSE06 for the band edges that are marked so", "program": "dft", "known_error": "In our tests on ten faces, ionisation energies were on average 0.4 eV off in HSE06 and 0.8 in r²SCAN, and up to 1.1 and 1.7 too low (MgO), and seven faces' affinities 0.3 and 0.4 eV off on average, and up to 0.9 and 1.2; the surface energy is untested."}, "notes": ["The band edges are the crystal's own, and leave out the face's states in the gap, which either side may hold.", "The cut shares one plane's atoms unevenly between the two sides, and a face that ends in a whole plane can have very different values.", "The cut breaks 6.2 Al–As (2.46 Å) and 6.2 Ga–As (2.46 Å) bonds per nm², for the two new faces together.", "The slab's two sides differ, so its energy and stress are their means, and any pair of numbers is in the order of the terminations.", "The slab is bare and stoichiometric. A learned potential (PET-OMat) chose its cut and starting positions, from which r²SCAN relaxed it, with its middle held. A reconstruction may have been missed.", "The remaining notes are on the crystal's structure and ground state.", "The gap in r²SCAN is typically 20 to 30% too narrow, by our tests."], "caution": "Some of these results are doubtful; see the notes after them.", "values": {"mean_surface_energy_J_per_m2": 1.08, "ionisation_energy_eV": [5.24, 5.44], "electron_affinity_eV": [3.73, 3.92], "ionisation_energy_hse06_eV": [5.4, 5.62], "electron_affinity_hse06_eV": [3.5, 3.72], "empty_surface_states_below_conduction_bottom_eV": 0.35, "mean_tensile_surface_stress_averaged_over_directions_N_per_m": -0.1, "outer_atoms_move_out_from_slab_middle_A": [{"Ga": -1.2}, {"Al": -1.39}]}, "structure": {"cell": {"a": 5.677}, "sites": [["Ga", "1a", 0, 0, 0], ["Al", "3c", 0, 0.5, 0.5], ["As", "4e", 0.2504, 0.2504, 0.2504]], "relaxed_in": "r²SCAN", "starting_structure": "an ordered model of a disordered alloy, made by putting other elements into a structure from the Materials Project or the Crystallography Open Database and relaxing it with the learned potential PET-OMat", "slab": {"atoms": 32, "thickness_A": 22.7, "surface_cell": {"a": 5.68, "b": 5.68, "gamma": 90.0}}}, "ground_state": {"method": "r²SCAN", "program": "dft", "energy_above_hull_meV_per_atom": 3, "magnetic_order": "none"}, "notes_on_the_results": {"notes": ["Relaxing moves Al atoms by up to 1.4 Å, so the values are of a face that has rearranged, and may no longer end as it was cut."]}, "run_times": {"this_property": ["The learned potential PET-OMat, first guess at the structure, which DFT may not use (8 atoms): 11 s on 4 vCPUs (Intel Xeon).", "The learned potential PET-OMat, screening and relaxations of candidate slabs, 3 runs (at most 128 atoms): from 58 s (1 face) to 2.5 min (9 faces) on 16 vCPUs (AMD EPYC), summing to 4.9 min.", "r²SCAN single point, 7 runs (cell with vacuum): from 18 s (40 atoms, 12 k-points) to 2.4 min (56 atoms, 50 k-points) on 16 vCPUs (AMD EPYC), summing to 5.5 min.", "r²SCAN single point, 12 runs: from 8 s (8 atoms, 80 k-points) to 79 s (8 atoms, 1,300 k-points) on 4 vCPUs (AMD EPYC), summing to 5.8 min.", "r²SCAN relaxation in a fixed cell, 6 runs (cell with vacuum): from 13 s (24 atoms, 9 k-points, 5 steps) to 66 s (56 atoms, 6 k-points, 7 steps) on 16 vCPUs, summing to 2.9 min.", "r²SCAN single point with band energies, 3 runs (cell with vacuum): from 32 s (32 atoms, 16 k-points, bands at 24 k-points) to 2.0 min (56 atoms, 8 k-points, bands at 22 k-points) on 16 vCPUs (AMD EPYC), summing to 3.3 min.", "r²SCAN single point with band energies (8 atoms, 54 k-points, bands at 1 k-point): 7 s on 4 vCPUs (AMD EPYC).", "HSE06 single point with band energies (8 atoms, 54 k-points, bands at 1 k-point): 14 s on 16 vCPUs (AMD EPYC).", "HSE06 single point, 3 runs (cell with vacuum): from 3.1 min (24 atoms, 6 k-points) to 3.9 min (40 atoms, 3 k-points) on 16 vCPUs (AMD EPYC), summing to 11 min.", "Together these used 7.7 vCPU-hours.", "These runs were for 3 cuts of its faces together."]}}